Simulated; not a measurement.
{"step": "CH3CHCHC(CH3)O* → CH3CCHC(CH3)O* + H*", "face": "IrAl(110)", "about": "Part of a network of reactions for the thermal atomic layer deposition of IrAl on itself. The slab was cut from the crystal at rev-vdW-DF2's lattice (a = 3.006 Å), and is 6.5 Å thick, with its lowest 50% of atoms held and Al and Ir outermost. In rev-vdW-DF2 it had the lowest surface energy, by only 1 to 3%, of 8 endings of 5 low-index faces that aren't polar, each in its smallest cell, at chemical potentials midway between those of the film's equilibria with its two neighbouring solids. In rev-vdW-DF2's tests of this slab with Cl, CO and an adatom, a finer k-mesh than the energies' moved an energy of adsorption by up to 0.04 eV (2.2%), a wider cell (where the site was the same) by 0.02 eV (1.0%), and more held layers by 0.08 eV (4.1%), where the percentages are of those energies' mean size.", "method": "Plane-wave PAW DFT in our DFT code. rev-vdW-DF2 made the structures and vibrations, from starts that learned potentials proposed, and r²SCAN+rVV10, optB88-vdW and RPBE are single points on those structures. optB88-vdW is close kin to rev-vdW-DF2, so their agreement shows little, and RPBE has no dispersion, so it binds large fragments too weakly. A star marks what is adsorbed. Each fragment is alone in its cell on a clean face, where a film that grows is crowded and rough. Energies are electronic, with no zero-point energy unless they say so. The slab is Al32Ir32, with its lowest 32 atoms held, in a cell of 1.02 nm² by 22.5 Å, with a dipole correction. Its k-mesh is 2×2 shifted for structures and 3×3 for energies, which are extrapolated from a Gaussian smearing of 0.2 eV. Each energy had a search for lower electronic states. rev-vdW-DF2's also tested for a magnet, and the other methods have spin only where it found one. Wavenumbers are with the slab held still, so by the reduced mass the stretch of a bond to one of its atoms is too low, by up to about half where that atom is much the lighter. Reactants and products are each at their lowest found, and apart, from runs that aren't among those timed here. Free molecules and solids were relaxed in rev-vdW-DF2 too, in cells and meshes of their own, and each method has one cutoff for them and the slab. Atoms count as bonded within 1.22 times the sum of their covalent radii plus 0.1 Å, and hollows of different stacking aren't told apart.", "search": "The learned potential PET-MAD began 18 scans and 40 guesses with the bonds half made, and refined the lowest, which it also tried at 24 other places. Another learned potential climbed from 32 copies of the lowest tops. DFT tried 2 of the lowest paths, and a lower one may exist. Moves between sites and conformers are taken to be faster than the step. One calculator jumped between all these structures, which is the likely cause of any warning on its trajectory's energy.", "known_errors": ["Against 15 barriers of small molecules on Ru, Rh, Ir and NiAl, derived from measurements (three are those of functionals that match molecular beams, one of them RPBE), the mean absolute error was 0.41 eV (46% of the mean size) in rev-vdW-DF2, 0.50 (55%) in r²SCAN+rVV10, 0.35 (39%) in optB88-vdW and 0.16 (18%) in RPBE. On average rev-vdW-DF2 put the 7 from the gas 0.56 eV (77%) too low, the 5 splittings on the surface 0.29 eV (31%) too low and the 3 recombinations 0.28 eV (22%) too high. In rev-vdW-DF2, 29 differences between them of over 0.2 eV (0.87 on average) were 58% off, and 86% had the right sign. So rev-vdW-DF2 missed our pass mark (0.2 eV and 25%, with differences under 50% off and 85% right in sign). RPBE met it. Trends between faces are barely tested. No measured case had a halogen, a precursor or a large ligand, or was on Mo or a silicide.", "A random 162 steps were searched again on PET-MAD alone, about three times as hard and from another seed. In rev-vdW-DF2 its top was over 0.1 eV lower (about 14% of a typical barrier) in 24, and that much higher in 11. Only 10 of the lower ones were converged saddles that lead to the products, and those were at most 0.5 eV lower.", "As a test of the program alone, VASP made r²SCAN+rVV10 single points on the same structures for 1099 steps of smaller fragments without spin. Its barriers differed from our DFT code's by a mean 0.004 eV (0.6% of their mean size), and by at most 0.03."], "outcome": "The top is a saddle that was converged on DFT's forces, with a negative curvature along its mode. DFT relaxations from its two sides gave the structures before and after it. Those could stop at 0.05 eV/Å, so either may be a shelf and no true minimum.", "top_above_the_reactants_eV": {"rev-vdW-DF2": 0.82, "r²SCAN+rVV10": 0.78, "optB88-vdW": 0.93, "RPBE": 0.88, "range": "0.15 eV, 18% of their mean size (0.15 eV without RPBE)"}, "top_above_the_free_molecule_eV": {"rev-vdW-DF2": -1.1, "r²SCAN+rVV10": -1.38, "optB88-vdW": -0.94, "RPBE": 0.49, "range": "1.87 eV, 191% of their mean size (0.44 eV without RPBE)", "signs": "differ, but only by RPBE's"}, "reaction_energy_eV": {"rev-vdW-DF2": -0.12, "r²SCAN+rVV10": -0.22, "optB88-vdW": -0.05, "RPBE": -0.14, "range": "0.17 eV, 128% of their mean size (0.17 eV without RPBE)", "signs": "agree"}, "rates": {"about": "By transition-state theory, at kT/h over the highest in free energy of the top and the two sides, with no tunnelling, diffusion or count of equivalent paths. Where two fragments meet, a constant is per site, and is to be multiplied by both coverages. The adsorbate's atoms vibrate harmonically on a rigid slab, with imaginary modes and those under 50 cm⁻¹ raised to that, which understates the entropy of what is loosely bound.", "°C": [200, 300, 400], "forward": {"rev-vdW-DF2_zero_point_change_to_the_top_eV": -0.18, "rev-vdW-DF2_prefactor_over_the_top_at_300_°C_per_s": "1.0e+13", "log10_rate_constant_per_s": {"rev-vdW-DF2": [6.1, 7.4, 8.3], "r²SCAN+rVV10": [6.5, 7.7, 8.5], "optB88-vdW": [4.9, 6.4, 7.5], "RPBE": [5.5, 6.9, 7.9], "range": [1.6, 1.3, 1.0], "range_without_RPBE": [1.6, 1.3, 1.0]}}, "backward": {"rev-vdW-DF2_zero_point_change_to_the_top_eV": -0.01, "rev-vdW-DF2_prefactor_over_the_top_at_300_°C_per_s": "1.4e+12", "log10_rate_constant_per_s": {"rev-vdW-DF2": [2.3, 4.0, 5.2], "r²SCAN+rVV10": [1.5, 3.4, 4.7], "optB88-vdW": [1.9, 3.7, 5.0], "RPBE": [1.5, 3.3, 4.7], "range": [0.8, 0.7, 0.5], "range_without_RPBE": [0.8, 0.6, 0.5]}}, "from_the_gas": {"about": "Of an ideal gas that is trapped at every collision, and then either leaves or takes this step, on 15 sites a nm².", "collisions_per_site_and_s_at_10_Pa": [8800.0, 8000.0, 7400.0], "log10_chance_per_collision": {"rev-vdW-DF2": [0.0, 0.0, 0.0], "r²SCAN+rVV10": [0.0, 0.0, 0.0], "optB88-vdW": [0.0, 0.0, 0.0], "RPBE": [-10.5, -9.8, -9.2], "range": [10.5, 9.8, 9.2], "range_without_RPBE": [0.0, 0.0, 0.0]}}}, "in_rev-vdW-DF2": {"apart": {"CH3CHCHC(CH3)O*": "C to 1 Ir (×3); O to 1 Al", "CH3CCHC(CH3)O*": "C to 1 Ir (×3); O to 1 Al", "H*": "H to 1 Ir"}, "along_the_path": {"before": {"eV_against_the_top_on_the_structures_mesh": -0.91, "parting_C5–H6_Å": 1.1, "bonded": "C to 1 Ir (×3); O to 1 Al"}, "top": {"eV_against_the_top_on_the_structures_mesh": 0.0, "parting_C5–H6_Å": 1.61, "bonded": "C to 1 Al and 1 Ir; H to 1 Ir; C to 1 Ir (×2); O to 1 Al"}, "after": {"eV_against_the_top_on_the_structures_mesh": -0.25, "parting_C5–H6_Å": 2.36, "bonded": "C to 1 Al and 1 Ir; H to 1 Ir; C to 1 Ir (×2); O to 1 Al"}}, "at_the_top": {"bonds_to_the_slab_Å": {"C5–Ir(s)": [2.1], "C5–Al(s)": [2.32], "H6–Ir(s)": [1.67], "C7–Ir(s)": [2.23], "C9–Ir(s)": [2.26], "O14–Al(s)": [1.82]}, "own_bonds_Å": {"C1–C5": 1.51, "C5–C7": 1.45, "C7–C9": 1.49, "C9–C10": 1.51, "C9–O14": 1.35}, "bader_charge_e": -1.06, "bader_charges_e": {"C1": 0.03, "C5": -0.37, "C7": -0.14, "C9": 0.54, "C10": 0.03, "O14": -1.28}, "work_function_eV": {"clean": 5.22, "with_it": 4.45}, "d_band_centre_of_the_bonded_atoms_when_clean_eV": -1.69, "largest_move_of_a_slab_atom_Å": 0.27, "wavenumbers_cm-1": "841i 100 115 127 158 183 190 268 276 308 339 381 447 505 551 596 615 789 885 926 951 983 1001 1035 1135 1185 1199 1316 1348 1350 1399 1405 1414 1431 1890 2894 2921 2959 2976 2982 2993 3033", "structure_Å": "C1 0.00 0.00 2.81; H2 0.75 -0.26 3.58; H3 -0.99 -0.04 3.28; H4 0.19 1.04 2.50; C5 0.09 -0.98 1.67; H6 1.67 -1.20 1.46; C7 -0.45 -2.31 1.89; H8 -1.35 -2.35 2.53; C9 0.37 -3.54 1.98; C10 -0.16 -4.61 2.90; H11 0.30 -5.59 2.67; H12 -1.25 -4.71 2.85; H13 0.15 -4.36 3.93; O14 1.72 -3.48 1.97; Al(s) -1.46 -0.78 -0.05; Ir(s) 1.21 -0.86 -0.11; Ir(s) -0.48 -3.30 -0.10; Al(s) 2.25 -3.34 0.23"}}, "notes": ["No barrier was sought between the gas and its adsorbed state."], "run_times": ["a search for a fragment's poses with the learned potential PET-MAD (78 atoms): 375 s on 16 vCPUs (AMD EPYC).", "a search for a step's saddles with the learned potential PET-MAD (78 atoms): 699 s on 16 vCPUs (AMD EPYC).", "rev-vdW-DF2 search for a saddle and its ends in our DFT code, with the learned potential PET-MAD choosing the steps (78 atoms): 677 s on 16 vCPUs (Intel Xeon).", "rev-vdW-DF2 relaxation of a slab in our DFT code (64 atoms): 18 s on 16 vCPUs (AMD EPYC).", "rev-vdW-DF2 single point on a slab in our DFT code, with a search for lower electronic states, 3 runs (64 to 78 atoms): 18 to 692 s each on 16 vCPUs (AMD EPYC, Intel Xeon).", "r²SCAN+rVV10 single point on a slab in our DFT code, with a search for lower electronic states, 2 runs (64 to 78 atoms): 67 to 123 s each on 16 vCPUs (AMD EPYC, Intel Xeon).", "optB88-vdW single point on a slab in our DFT code, with a search for lower electronic states, 2 runs (64 to 78 atoms): 24 to 37 s each on 16 vCPUs (AMD EPYC).", "RPBE single point on a slab in our DFT code, with a search for lower electronic states, 2 runs (64 to 78 atoms): 18 to 41 s each on 16 vCPUs (AMD EPYC).", "searches for saddles and their ends with a learned potential, and not DFT (78 atoms): 19 s on one shared H100.", "rev-vdW-DF2 force constants of an adsorbate by finite differences in our DFT code, 3 runs (78 atoms): 295 to 1,149 s each on 16 vCPUs (AMD EPYC, Intel Xeon)."]}